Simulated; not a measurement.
{"formula": "Ba2CuAg", "space_group": "Pmc2_1", "property": "optical response and colour of a metal", "method": {"name": "r²SCAN", "program": "dft", "known_error": "In our tests on 21 metals, its reflectance near 633 nm missed the measured one by 4 percentage points in the median, but by 19 to 28 in copper, TiN and AuAl₂, and in an earlier test by 38 in VN."}, "notes": ["The spectrum is that of independent particles, without local fields or spin–orbit coupling. The free electrons' damping isn't calculated, but taken as 0.1 eV. The transitions between bands are smeared by 0.1 eV, and their lifetimes, which would smooth peaks and dips, are left out.", "A reflectance is a flat surface's at normal incidence, and the colour is that of its mirror reflection in daylight. They and ε are means over polarisations. The film is free-standing and has that mean ε, and the sunlight is AM1.5G. The sphere is far smaller than the wavelength, and a value for a range is a mean over photon energy.", "r²SCAN puts the filled d bands of Cu and Ag too high, so any transitions from them begin too low, in a true metal by some tenths of an eV.", "The lowest plasmon is taken as the first energy at which ε₁ rises through zero with an ε₂ under 2, or under 5 if that zero is sharp. The strongest peak of energy loss can lie far higher."], "structure": {"cell": {"a": 4.772, "b": 6.549, "c": 8.737}, "sites": [["Ba", "2a", 0, 0.1277, 0], ["Ba", "2b", 0.5, 0.3781, 0.3605], ["Cu", "2a", 0, 0.3435, 0.6493], ["Ag", "2b", 0.5, 0.1504, 0.708]], "relaxed_in": "r²SCAN", "starting_structure": "a calculated one from the Open Quantum Materials Database"}, "values": {"unscreened_plasma_energy_of_free_electrons_eV": 2.44, "least_unscreened_plasma_energy_over_polarisations_eV": 2.22, "polarisation_of_plasmon_and_onset": "along a", "lowest_plasmon_eV": 5.42, "interband_onset_eV": null, "reflectance_percent": {"450 nm": 45, "550 nm": 57, "633 nm": 60, "650 nm": 60}, "permittivity_at_633_nm": {"ε1": -6.9, "ε2": 11}, "interband_ε2": {"0.5 eV": 55, "0.75 eV": 38, "1 eV": 32, "1.25 eV": 23, "1.5 eV": 18, "2 eV": 11, "3 eV": 6.4, "5 eV": 2.4}, "plasmonic_quality_−ε1/ε2_at_633_nm": 0.61, "colour_CIELAB": {"L*": 80, "a*": 0, "b*": 11, "C*": 11}, "sunlight_absorbed_by_an_opaque_piece_percent": 42, "daylight_through_a_10_nm_film_percent": 43, "width_of_hyperbolic_range_eV": 0.0, "absorption_of_a_small_sphere_in_water_um2_per_um3": {"400 to 700 nm": 33, "700 to 1350 nm": 6.9}, "mean_interband_ε2_from_800_to_2500_nm": 32}, "ground_state": {"method": "r²SCAN", "program": "dft", "energy_above_hull_meV_per_atom": 42, "magnetic_order": "none"}, "notes_on_the_results": {"notes": ["The free electrons' plasma energy is 2.44 eV (2.7 along a, 2.3 along b and 2.2 along c). The plasmon is given for light polarised along a, where the crystal conducts best. With the transitions between bands, the lowest plasmon lies at 5.42 eV, where that polarisation's ε₁ rises through zero and ε₂, with the free electrons' part, is 1.8. By axis, the lowest plasmons are: 5.42 eV along a, 7.68 eV (a zero at 0.44 eV is too damped) along b and 7.96 eV (a zero at 2.60 eV is too damped) along c.", "Up to 8 eV, the mean ε₂ of the transitions between bands has a local peak of 2.8 at 6.1 eV. For light polarised along a, the ε₂ of the transitions between bands is already over 1 at 0.3 eV, the lowest energy that is looked at, so no onset is given. A clear window, in which it stays under 1 just above the plasmon, is looked for only where the plasmon lies under 5 eV.", "At 633 nm, by axis, ε is −10 + 12i along a, −4.3 + 13i along b and −6.2 + 9.2i along c. Depending on the polarisation, it reflects 67% along a, 54% along b and 59% along c, a contrast of 13 points.", "Between 0.5 and 5 eV, a small sphere of it in water absorbs with its most prominent peak at 4.05 eV, where its cross-section for each volume is 111 μm² per μm³ and ε is −2.3 + 2.4i for the polarisation that absorbs most. The sphere's plasmon needs ε₁ near −3.5 and a small ε₂.", "From 0.45 eV to 1.07 eV, ε₁ is negative for one polarisation and positive for another, and that is the widest of several such stretches. But to count as hyperbolic it has to be larger in size than ε₂ in both, and no such range is 0.05 eV wide. Within that stretch it comes nearest at 0.72 eV, where ε is −25 + 59i along a, 13 + 32i along b and −5.0 + 33i along c."]}, "run_times": {"this_property": ["r²SCAN single point with independent-particle optics (8 atoms, 224 k-points, 112-point k-mesh for the optics, 152 bands, k·p interpolation between the k-points): 2.7 min on 4 vCPUs (AMD EPYC)."]}}